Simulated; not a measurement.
{"formula": "TiGeSi", "space_group": "Cmcm", "property": "electron–phonon coupling and superconductivity", "method": {"name": "Harmonic phonons and their coupling to the electrons by linear response in r²SCAN, without spin–orbit coupling, and then the isotropic Eliashberg equations, with an assumed μ* of 0.13, the conventional value (arXiv:cond-mat/9604124), which we take at the phonons' root mean square energy", "program": "dft", "known_error": "In our tests on 39 superconductors it gave 0.3 to 5.5 times the measured transition temperature, and typically 1.3 times, on 20 its λ was typically 1.5 times the value inferred from experiment, and a few metals that hardly superconduct, or don't, got transitions of up to 12 K."}, "notes": ["The mesh of phonons stands for a supercell 11 Å wide. The electrons' smearing of 0.4 eV, with which the phonons were calculated, can hide a weak charge-density wave. For the sums over the Fermi surface, the phonons and their coupling were interpolated onto a much denser mesh.", "A transition temperature of zero means that none was found down to 0.1 K."], "caution": "Some of these results are doubtful; see the notes after them.", "structure": {"cell": {"a": 3.575, "b": 14.085, "c": 3.608}, "sites": [["Ti", "4c", 0, 0.1088, 0.25], ["Ge", "4c", 0, 0.4366, 0.25], ["Si", "4c", 0, 0.7499, 0.25]], "relaxed_in": "r²SCAN", "starting_structure": "a calculated one from the Alexandria database"}, "values": {"electron_phonon_coupling_lambda": 0.18, "lambda_by_the_element_that_moves": {"Ti": 0.06, "Ge": 0.05, "Si": 0.07}, "three_lowest_branches_share_of_lambda_percent": 18, "most_strongly_coupled_share_of_the_zone_that_gives_half_of_lambda_percent": 35, "superconducting_temperature_K": 0.0, "superconducting_temperature_at_other_mu_star_K": {"0.10": 0, "0.16": 0}, "superconducting_temperature_anisotropic_K": 0.0, "sommerfeld_coefficient_with_phonon_enhancement_mJ_per_K2_per_mol_of_formula_units": 2.0, "states_of_both_spins_at_fermi_level_per_eV_per_atom": 0.24, "plasma_energy_eV": 3.0, "root_mean_square_fermi_speed_1e6_m_per_s": 0.48, "coupling_weighted_logarithmic_mean_phonon_energy_meV": 27, "coupling_weighted_root_mean_square_phonon_energy_meV": 32, "lambda_times_mean_square_phonon_energy_meV2": 180, "phonon_energy_below_which_half_of_lambda_lies_meV": 33, "highest_phonon_energy_meV": 47}, "ground_state": {"method": "r²SCAN", "program": "dft", "energy_above_hull_meV_per_atom": 56, "magnetic_order": "none"}, "notes_on_the_results": {"notes": ["With an eighth of the points on the mesh for the Fermi surface, λ comes out 3% lower. The full mesh's density of states is within 3% of the converged one. The phonons' own mesh wasn't refined. At q = (0, 1, 0), q = (0, 1, 0.5), q = (0.5, 0.5, 0) and q = (0.5, 0.5, 0.5) in the reciprocal axes of the cell that is given, where a distortion would double the primitive cell, the phonons are merely interpolated, so an instability there could be missed."]}, "run_times": {"this_property": ["r²SCAN single point (6 atoms, 100 k-points): 4 s on 4 vCPUs (Intel Xeon 6975P-C).", "r²SCAN single point (6 atoms, 1,080 k-points): 4 s on 16 vCPUs (AMD EPYC).", "r²SCAN relaxation (6 atoms, 450 k-points, 3 steps): 5 s on 16 vCPUs (AMD EPYC).", "r²SCAN DFPT electron–phonon coupling with its ground state, Boltzmann resistivity and Eliashberg equations (6 atoms, 540 k-points, 20-point q-mesh, 10,240-point fine k- and q-mesh): 70 min on 60 vCPUs (Intel Xeon).", "Together these used 70 vCPU-hours."]}}